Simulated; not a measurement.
{"formula": "Gd2(C3H2O6)3·6H2O", "space_group": "R32", "property": "effective masses", "method": {"name": "r²SCAN+rVV10 without spin–orbit coupling or phonons, as the bare bands' conductivity masses, averaged over each edge's carriers at 300 K", "program": "The DFT code and BoltzTraP2 26.3.1", "known_error": "We have no test on magnets or on bands as narrow as its electrons' and holes', whose masses depend strongly on the functional, and whose real carriers often hop as small polarons."}, "notes": ["A carrier's mass is the harmonic mean over directions.", "The distance to the next band is the least at one k-point, among the states within 0.1 eV of the edge.", "A density-of-states mass is that of one band with both spins which would hold as many carriers.", "Spin–orbit coupling on its heavy atoms can change the masses markedly.", "The moments are held in their order, which a real crystal may have lost at 300 K. Another order, even of nearly the same energy, can halve or double a heavy mass.", "Values are capped at 50 mₑ. A heavier mass is only rough, and the interpolation's noise can make it far too light.", "Coordinates of k are in the reciprocal axes of the conventional cell.", "The remaining notes are on the crystal's structure and ground state.", "The gap in r²SCAN+rVV10 is typically 20 to 30% too narrow, by our tests.", "r²SCAN+rVV10 can choose the wrong magnetic order, or give one to a crystal that really has none."], "caution": "Some of these results are doubtful; see the notes after them.", "values": {"electron_mass_mₑ": 17, "electron_masses_by_direction_mₑ": {"in the ab plane": 13, "along c": "over 50"}, "electron_density_of_states_mass_mₑ": 6.3, "effective_density_of_conduction_states_at_300_K_per_cm3": 4e+20, "conduction_bottom_at": "Γ", "distance_to_the_next_conduction_band_of_its_spin_eV": 0.01, "distance_to_the_conduction_bottom_of_the_other_spin_eV": 0.13, "hole_mass_mₑ": 3.5, "hole_masses_by_direction_mₑ": {"in the ab plane": 4.8, "along c": 2.2}, "hole_density_of_states_mass_mₑ": 4.4, "effective_density_of_valence_states_at_300_K_per_cm3": 2.3e+20, "valence_top_at": "zone-boundary point k = (0, 0, 1.5)", "distance_to_the_next_valence_band_of_its_spin_eV": 0.0, "distance_to_the_valence_top_of_the_other_spin_eV": 0.01}, "structure": {"cell": {"a": 9.603, "c": 20.414}, "sites": [["Gd", "6c", 0, 0, 0.2322], ["H", "18f", 0.0282, 0.835, 0.6447], ["H", "18f", 0.0707, 0.5646, 0.7907], ["H", "18f", 0.0868, 0.8424, 0.8704], ["C", "9d", 0.4648, 0, 0], ["C", "18f", 0.0221, 0.3785, 0.0604], ["O", "18f", 0.0133, 0.8317, 0.151], ["O", "18f", 0.0377, 0.2702, 0.7613], ["O", "18f", 0.058, 0.4903, 0.2641], ["O", "18f", 0.0541, 0.856, 0.3193]], "relaxed_in": "r²SCAN+rVV10", "starting_structure": "a measured one from the Crystallography Open Database"}, "ground_state": {"method": "r²SCAN+rVV10", "program": "dft", "energy_above_hull_meV_per_atom": 65, "magnetic_order": "ferromagnetic", "kind_of_order_is_decided_in_this_method": false}, "notes_on_the_results": {"notes": ["Electrons, whose edge lies at Γ: 12.9 mₑ in the ab plane and 56 along c, with a harmonic mean of 17.4. Their density-of-states mass, that of one band with both spins which would hold as many carriers as all their valleys do, is 6.35 mₑ. At the edge's own wavevector, the next band of its spin lies 0.19 eV higher. Among the states within 0.1 eV of the edge, that vertical distance falls to about 0.01 eV. The other spin's edge lies about 0.13 eV higher.", "Two bands of one spin meet at the valence top, to within 5 meV.", "HSE06 puts the conduction bottom at zone-boundary point k = (0, 0.5, 1), so the electrons' masses may differ from these.", "The conduction bottom may be gadolinium's empty 4f level, as it chiefly was in 13 of the 29 crystals with Gd and a gap over 4 eV whose edges we analysed. The electrons' masses then depend strongly on where that level falls, and in one repeat a second code's was nearly three times as heavy.", "The remaining notes are on the crystal's structure and ground state.", "The magnetic order is undecided, since the lowest states are too close to rank with confidence.", "The gap depends on the order: in r²SCAN+rVV10 and on the same k-points, another state, with opposed spins and no net moment, has a gap that is 0.06 eV wider."]}, "run_times": {"this_property": ["r²SCAN+rVV10 single point with band energies, 6 runs (53 atoms, 80 k-points, spin-polarised): from 30 s (bands at 1 k-point) to 5.5 min (bands at 320 k-points) on 16 vCPUs (AMD EPYC), summing to 14 min.", "BoltzTraP2, band interpolation and Boltzmann transport (53 atoms, 26 bands, 153 irreducible k-points): 8 s on 4 vCPUs (AMD EPYC).", "Together these used 3.8 vCPU-hours."]}}